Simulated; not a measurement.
{"formula": "ZrPd3", "space_group": "P6_3/mmc", "property": "an error bar on a formation energy", "method": {"name": "BEEF-vdW's ensemble, starting from the crystal as relaxed in r²SCAN", "program": "VASP 6.6.1", "settings": {"compare": "elements"}, "run_in": "BEEF-vdW", "as_run": ["Energies in BEEF-vdW, by VASP. Each spread is one standard deviation over its ensemble of functionals, with the structures and densities held.", "The crystal was relaxed again in BEEF-vdW, without spin, as its ground state had no moments, and its volume grew by 4.2%."], "by_quantity": ["formation energy: BEEF-vdW, with its ensemble's spread"], "in_general": "The crystal, its elements and competing phases are relaxed in BEEF-vdW, which has an ensemble of variants (Wellendorff et al., 2012). All variants are GGAs with the same dispersion, so their spread misses shared errors. Of our 124 nonmagnetic compounds, 65% had a measured enthalpy within one spread. BEEF-vdW's formation enthalpies averaged 0.18 eV per atom too shallow for insulators, 0.12 for carbides, nitrides and borides, and about right for intermetallics. VASP gives the energies, their parts, forces and stresses, and ASE makes the ensemble's members from the parts. Our own scripts step the structures to their minima, take differences between phases, and work out the members' spread and shares."}, "notes": ["Energies in BEEF-vdW, by VASP. Each spread is one standard deviation over its ensemble of functionals, with the structures and densities held.", "It wasn't set against any competing phase."], "values": {"formation_energy_in_BEEF-vdW_in_eV_per_atom": -0.792, "spread_of_the_formation_energy_over_BEEF-vdW's_ensemble_in_eV_per_atom": 0.087}, "structure": {"cell": {"a": 5.643, "c": 9.282}, "sites": [["Zr", "2a", 0, 0, 0], ["Zr", "2c", "1/3", "2/3", 0.25], ["Pd", "6g", 0.5, 0, 0], ["Pd", "6h", 0.8304, 0.6608, 0.25]], "relaxed_in": "r²SCAN", "starting_structure": "a measured one from the Crystallography Open Database"}, "notes_on_the_results": {"notes": ["The crystal was relaxed again in BEEF-vdW, without spin, as its ground state had no moments, and its volume grew by 4.2%.", "Formation energy: −0.792 eV per atom, with a spread of 0.087, from hcp Zr (space group P6_3/mmc) and fcc Pd (space group Fm-3m, ferromagnetic in BEEF-vdW, unlike the real metal)."], "on_the_method": {"uncertainty_of_the_calculation": {"formation energy": "0.09 eV per atom"}}}, "run_times": {"this_calculation": ["VASP, BEEF-vdW single point, 2 runs (16 atoms): 31 s (32 k-points, light settings) and 2.2 min (245 k-points) on 32 vCPUs.", "The learned potential PET-OMat, finite-difference Hessian to precondition DFT's relaxation, 2 runs (16 atoms): 11 to 13 s each on 4 vCPUs.", "VASP, BEEF-vdW relaxation, 2 runs (16 atoms): 8.5 min (245 k-points, 3 steps) and 9.1 min (108 k-points, 4 steps) on 32 vCPUs (AMD EPYC).", "VASP, BEEF-vdW single point with its error ensemble (16 atoms, 245 k-points): 2.1 min on 32 vCPUs (Intel Xeon).", "VASP, BEEF-vdW single point with its error ensemble, 2 runs: 27 s (2 atoms, 3,179 k-points) and 48 s (1 atom, 19×19×19 k-mesh, spin-polarised) on 16 vCPUs (AMD EPYC).", "Together these used 12 vCPU-hours."]}}